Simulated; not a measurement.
{"formula": "RbGdSe2", "space_group": "R-3m", "property": "surface energy and band edges", "of": {"face": "(1 0 -1 4)", "termination": "Se, with RbGd at 0.21 Å beneath it as cut"}, "method": {"name": "r²SCAN+rVV10 on a slab, with HSE06 for the band edges that are marked so", "program": "dft", "known_error": "Magnets with a gap are untested, and on ten faces of other crystals ionisation energies were on average 0.8 eV too low in r²SCAN and 0.4 eV off in HSE06, and up to 1.7 and 1.1 too low."}, "notes": ["The slab was started in the crystal's magnetic order, and no other was tried at the face.", "The moments are sizes, for each element's outermost atoms, however deep those lie. Each is within a sphere whose radius is about 0.4 of its atom's shortest bond, so a change in that bond at the face changes the value by that alone.", "The cut breaks 5.1 Gd–Se (2.91 Å) and 5.1 Rb–Se (3.41 Å) bonds per nm², for the two new faces together.", "The slab's atoms weren't shaken in DFT, so any distortion that orders the orbitals at the face may have been missed. In our tests with a U on six faces whose ions have a choice of orbitals, shaking lowered two surface energies, by 12 and 23%.", "The slab is bare and stoichiometric. A learned potential (PET-OMat, with Tb for Gd) chose its cut and starting positions, from which r²SCAN+rVV10 relaxed it, with its middle held. A reconstruction may have been missed.", "The remaining notes are on the crystal's structure and ground state.", "The gap in r²SCAN+rVV10 is typically 20 to 30% too narrow, by our tests.", "r²SCAN+rVV10 can choose the wrong magnetic order, or give one to a crystal that really has none."], "structure": {"cell": {"a": 4.242, "c": 23.685}, "sites": [["Rb", "3a", 0, 0, 0], ["Gd", "3b", 0, 0, 0.5], ["Se", "6c", 0, 0, 0.233]], "relaxed_in": "r²SCAN+rVV10", "starting_structure": "a measured one from the Crystallography Open Database", "slab": {"atoms": 48, "thickness_A": 18.7, "surface_cell": {"a": 8.48, "b": 10.21, "gamma": 65.5}}}, "values": {"surface_energy_J_per_m2": 0.46, "ionisation_energy_eV": 4.78, "electron_affinity_eV": 2.5, "ionisation_energy_hse06_eV": 5.03, "electron_affinity_hse06_eV": 2.29, "gap_at_face_eV": 2.28, "tensile_surface_stress_averaged_over_directions_N_per_m": 0.5, "outer_atoms_move_out_from_slab_middle_A": {"Se": 0.0}, "moment_within_spheres_of_topmost_atoms_μB": {"Gd": 6.98}, "their_moment_within_spheres_in_the_crystal_μB": {"Gd": 6.99}}, "ground_state": {"method": "r²SCAN+rVV10", "program": "dft", "energy_above_hull_meV_per_atom": 0, "magnetic_order": "antiferromagnetic"}, "run_times": {"this_property": ["The learned potential PET-OMat, first guess at the structure, which DFT may not use (8 atoms): 9 s on 4 vCPUs (AMD EPYC).", "The learned potential PET-OMat, screening and relaxations of candidate slabs, 3 runs (at most 96 atoms): from 27 s (1 face) to 2.2 min (13 faces) on 16 vCPUs (AMD EPYC), summing to 3.4 min.", "r²SCAN+rVV10 relaxation in a fixed cell, 6 runs (spin-polarised, cell with vacuum): from 43 s (32 atoms, 4 k-points, 4 steps) to 1.9 min (48 atoms, 4 k-points, 4 steps) on 16 vCPUs (Intel Xeon), summing to 8.5 min.", "r²SCAN+rVV10 single point, 11 runs (spin-polarised): from 12 s (16 atoms, 36 k-points) to 2.1 min (48 atoms, 9 k-points, cell with vacuum) on 16 vCPUs, summing to 10 min.", "r²SCAN+rVV10 single point (8 atoms, 48 k-points, spin-polarised): 33 s on 4 vCPUs (Intel Xeon).", "r²SCAN+rVV10 single point with band energies, 3 runs (48 atoms, spin-polarised, cell with vacuum): from 2.9 min to 5.3 min (both of those: 9 k-points, bands at 20 k-points) on 16 vCPUs (Intel Xeon), summing to 12 min.", "r²SCAN+rVV10 single point with band energies (8 atoms, 36 k-points, bands at 1 k-point, spin-polarised): 19 s on 4 vCPUs (Intel Xeon).", "HSE06 single point with band energies (8 atoms, 36 k-points, bands at 1 k-point, spin-polarised): 41 s on 16 vCPUs (Intel Xeon).", "PBEsol+U single point (8 atoms, 12 k-points, spin-polarised): 6 s on 4 vCPUs (AMD EPYC).", "HSE06 single point (8 atoms, 36 k-points, spin-polarised): 88 s on 16 vCPUs (AMD EPYC).", "HSE06 single point, 3 runs (32 atoms, 4 k-points, spin-polarised, cell with vacuum): 2.2 to 3.3 min each on 16 vCPUs (Intel Xeon), summing to 8.7 min.", "Together these used 12 vCPU-hours.", "These runs were for 3 cuts of its faces together."]}}